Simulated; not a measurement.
{"formula": "ZrTaRu2", "space_group": "Fm-3m", "property": "orbital make-up of the electronic states", "method": {"name": "r²SCAN, with Löwdin's projections of the states", "program": "our DFT code", "known_error": "In our tests on 61 crystals, our DFT code and VASP agreed within 0.05 eV on a centre and 1 point on a share nine times in ten, but another choice of orbitals often changes a share by 10 to 60% of itself, and typically moves a centre by 0.1 eV, or by 0.3 for an early metal's d and 0.7 for a metal's p."}, "notes": ["Our DFT code projects the states on free atoms' orbitals, made orthogonal by Löwdin's method, and our own script averages over energy, so counts and shares are approximate.", "A shell's centre is the mean energy of the middle 80% of its filled states, over all its element's atoms, and its marks are the means around their 10% and 90% points. Its count includes its share of the bonds, so a formally empty shell has one too.", "Energies are from the Fermi level, and states are counted down to −12 eV, or −17 for Zr 4d and Ta 5d. A shell may have gaps between its marks, so its centre is a mean and needn't be a level. Weight in a distant band can pull a mark far out, and the centre too.", "Densities of states are of both spins, and are converged to about 5%, except beside narrow peaks and in dips. Those at the Fermi level are averaged over about 0.1 eV, so beside a steep edge they take in its tail.", "The rest of the states lies in shells that aren't named, such as most elements' outer s, or in no orbital, as between the atoms. Most metals' empty p shells aren't projected on, so their neighbours' counts and shares take in part of that weight.", "These states are calculated without spin–orbit coupling, which would split Ta 5d."], "caution": "The crystal's structure or ground state is in some doubt; see the notes after the results.", "structure": {"cell": {"a": 6.407}, "sites": [["Zr", "4a", 0, 0, 0], ["Ta", "4b", 0.5, 0.5, 0.5], ["Ru", "8c", 0.25, 0.25, 0.25]], "relaxed_in": "r²SCAN", "starting_structure": "a calculated one from the Alexandria database"}, "values": {"filled_shells": {"Zr 4d": {"electrons_per_atom": 2.9, "centre_eV": -3.57, "lower_mark_eV": -5.5, "upper_mark_eV": -1.3}, "Ta 5d": {"electrons_per_atom": 3.7, "centre_eV": -3.54, "lower_mark_eV": -5.2, "upper_mark_eV": -1.2}, "Ru 4d": {"electrons_per_atom": 7.3, "centre_eV": -3.47, "lower_mark_eV": -5.1, "upper_mark_eV": -1.8}}, "states_at_the_fermi_level_per_eV_per_atom": 0.74, "mean_states_per_eV_per_atom_in_ranges_from_the_fermi_level": {"−1.5 to 0 eV": 0.31, "−0.3 to 0 eV": 0.49, "0 to 0.3 eV": 1.1, "0 to 1.5 eV": 1.45}, "shares_at_the_fermi_level_percent": {"Ru 4d": 53, "Ta 5d": 25, "Zr 4d": 16, "the rest": 7}, "states_at_the_fermi_level_per_eV_per_atom_of_its_element": {"Zr 4d": 0.46, "Ta 5d": 0.73, "Ru 4d": 0.78}}, "ground_state": {"method": "r²SCAN", "program": "our DFT code", "energy_above_hull_meV_per_atom": 57, "magnetic_order": "ferromagnetic", "kind_of_order_is_decided_in_this_method": false}, "notes_on_the_results": {"notes": ["Within 1.5 eV of the Fermi level the density of states, per eV and atom and averaged over about 0.1 eV, is highest (1.72) at +0.45 eV. Within 1.5 eV of the Fermi level it is lowest (0.11) at −0.75 eV.", "The remaining notes are on the crystal's structure and ground state.", "The magnetic order is undecided, since the lowest states are too close to rank with confidence. DFT often gives a metal weak moments that the real one lacks, so this one's may not be real."]}, "run_times": {"this_property": ["Our DFT code, r²SCAN single point with density of states (4 atoms, 10×10×10 k-mesh, 18×18×18 k-mesh for the density of states, spin-polarised): 51 s on 4 vCPUs (Intel Xeon)."]}}